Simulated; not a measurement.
{"formula": "KCa3(CO3)4", "space_group": "R32", "property": "relaxed structure and formation energy", "method": {"name": "r²SCAN", "program": "dft", "known_error": "On oxides and halides in our tests, it missed measured formation enthalpies by 0.07 eV per atom and volumes by 1% on average. Its competing phases and elements may have used any of our builds. Put on one zero, their energies agreed within 0.13 meV per atom in nine of ten, but about one magnetic run in fifty ended in another state."}, "notes": ["A learned potential took the relaxation's first steps, and DFT finished it. No distortion of lower symmetry was looked for, except any that an order of spins or orbitals brings, so the crystal may be unstable against one.", "The hull is built from a list of measured and predicted phases of these elements, in the same method. Most of those were relaxed by a learned potential and then loosely by DFT, which in a few left the potential's cell as it was.", "The states at the Fermi level are averaged over about 0.1 eV.", "A label such as C1 counts that element's sites, in the structure's order.", "The formation energy is relative to bcc K, fcc Ca, graphite and O₂ molecules.", "Our list of phases has no other structure of this formula, so none was compared.", "Without a U, r²SCAN can turn an insulating oxide or halide with moments into a metal.", "r²SCAN can give a metal moments that are too large, or that the real one lacks, and can choose the wrong order."], "caution": "Some of these results are doubtful; see the notes after them.", "values": {"formation_energy_eV_per_atom": -2.179, "energy_above_hull_meV_per_atom": 44, "cohesive_energy_eV_per_atom": 5.76, "band_gap_eV": 0.0, "states_at_fermi_level_per_eV_per_atom": 0.57, "unenhanced_sommerfeld_coefficient_mJ_per_K2_per_mol_of_atoms": 1.36, "density_g_per_cm3": 2.45, "volume_Å3_per_atom": 13.53, "magnetic_order": "ferromagnetic", "kind_of_order_is_decided_in_this_method": false, "net_moment_μB_per_formula_unit": 1.0, "dimensions_of_bonding": 3, "is_polar": false, "nearest_neighbours_Å": {"C–O": 1.27, "Ca–O": 2.29, "K–O": 2.72}, "neighbours": {"K": "6 O at 2.72 Å [KO₆ trigonal prism; 6 more O at 3.43 Å]", "Ca": "6 O (2 at 2.29, 2 at 2.36 and 2 at 2.38 Å) [CaO₆ octahedron, angles 75 to 97°]", "C1 and C2": "3 O at 1.27 to 1.29 Å", "O1 and O2": "1 C at 1.29 Å and 2 Ca at 2.36 to 2.38 Å", "O3": "1 C at 1.27 Å, 1 Ca at 2.29 Å and 1 K at 2.72 Å"}, "shortest_distances_of_other_pairs_Å": {"Ca–Ca": 3.75}, "lowest_mixture_of_other_formulas": [{"formula": "CaCO3", "space_group": "R-3c", "share_of_atoms": 0.75, "formation_energy_eV_per_atom": -2.433, "structure_is_from": "the Materials Project"}, {"formula": "K2C2O5", "space_group": "P2_1", "share_of_atoms": 0.225, "formation_energy_eV_per_atom": -1.768, "structure_is_from": "our own calculations"}, {"formula": "O2", "space_group": "C2/m", "share_of_atoms": 0.025, "formation_energy_eV_per_atom": -0.028, "structure_is_from": "the Materials Project"}], "energy_above_that_mixture_meV_per_atom": 44}, "structure": {"cell": {"a": 10.227, "c": 8.96}, "sites": [["K", "3a", 0, 0, 0], ["Ca", "9d", 0.5383, 0, 0], ["C", "3b", 0, 0, 0.5], ["C", "9e", 0.464, 0, 0.5], ["O", "9e", 0.5903, 0, 0.5], ["O", "9e", 0.8743, 0, 0.5], ["O", "18f", 0.0082, 0.2108, 0.8085]], "relaxed_in": "r²SCAN", "before_relaxation": {"source": "a calculated one from the Alexandria database", "space_group": "R32", "cell": {"a": 10.328, "c": 9.123}, "sites": [["K", "3a", 0, 0, 0], ["Ca", "9d", 0.538, 0, 0], ["C", "3b", 0, 0, 0.5], ["C", "9e", 0.4644, 0, 0.5], ["O", "9e", 0.5908, 0, 0.5], ["O", "9e", 0.8743, 0, 0.5], ["O", "18f", 0.0088, 0.211, 0.8072]]}}, "notes_on_the_results": {"notes": ["Through its 6 O, Ca shares edges with 2 Ca, and corners with 6 C. Through its 3 O, C1 shares corners with 6 Ca. Through its 3 O, C2 shares corners with 4 Ca. That count leaves out K.", "The magnetic order is undecided, since a rougher run with opposed spins, which are slight within the atomic spheres, ended near or below parallel spins and wasn't followed up.", "Its Fermi level lies less than 0.1 eV below a gap of about 5.6 eV, with 1 hole between them for every 20 atoms. A functional without exact exchange, or a high symmetry, can spread out a carrier that the real crystal traps."]}, "run_times": {"relaxation_and_ground_state": ["The learned potential PET-MAD, first guess at the structure, which DFT may not use (20 atoms): 16 s on 4 vCPUs (AMD EPYC).", "r²SCAN single point, 5 runs (20 atoms): from 18 s (100 k-points, light settings) to 39 s (100 k-points, spin-polarised, light settings) on 4 vCPUs (Intel Xeon), summing to 2.5 min.", "r²SCAN single point, 8 runs: from 7 s (20 atoms, 100 k-points, spin-polarised, light settings) to 32 s (20 atoms, 325 k-points, spin-polarised) on 16 vCPUs, summing to 2.2 min.", "r²SCAN relaxation, 3 runs (20 atoms): from 15 s (175 k-points, 4 steps) to 31 s (175 k-points, spin-polarised, 6 steps) on 16 vCPUs (Intel Xeon), summing to 63 s.", "r²SCAN single point with band energies, 3 runs (20 atoms, 325 k-points, spin-polarised): from 23 s (bands at 17 k-points) to 51 s (bands at 116 k-points) on 16 vCPUs (Intel Xeon), summing to 1.8 min.", "Together these used 92 vCPU-minutes."]}}